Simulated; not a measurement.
{"formula": "MnNb4S8", "space_group": "P6_3/mmc", "property": "surface energy and work function", "of": {"face": "(0 0 0 1)", "terminations": ["Mn, with 4 S at 1.56 Å beneath it as cut", "4 S, with 4 Nb at 1.56 Å beneath it as cut"]}, "method": {"name": "r²SCAN on a slab", "program": "dft", "known_error": "In our r²SCAN tests on four faces of Fe and Ni, work functions were 0.25 to 1.0 eV too low, and Fe's mean surface energy matched measurement; other magnets' are untested."}, "notes": ["The slab was started in the crystal's magnetic order, and no other was tried at the face.", "The surface stress is rough: in our test on one face of a metal, it went from 0.8 to 1.9 N/m with the mesh and the thickness.", "The moments are sizes, for each element's outermost atoms, however deep those lie. Each is within a sphere whose radius is about 0.4 of its atom's shortest bond, so a change in that bond at the face changes the value by that alone.", "The cut breaks 7.7 Mn–S (2.51 Å) and 2.6 Mn–Nb (3.12 Å) bonds per nm², for the two new faces together.", "The slab's two sides differ, so its energy and stress are their means, and any pair of numbers is in the order of the terminations.", "The slab is bare and stoichiometric. A learned potential (PET-OMat) chose its cut and starting positions, from which r²SCAN relaxed it, with its middle held. A reconstruction may have been missed, and no other thickness was tried.", "The remaining notes are on the crystal's structure and ground state.", "Without a U, r²SCAN can turn an insulating sulfide or selenide with moments into a metal, as r²SCAN did GaV₄S₈ in our tests, though most such metals had no gap in HSE06 either.", "r²SCAN can give a metal moments that are too large, or that the real one lacks, and can choose the wrong order."], "structure": {"cell": {"a": 6.714, "c": 12.489}, "sites": [["Mn", "2a", 0, 0, 0], ["Nb", "2b", 0, 0, 0.25], ["Nb", "6h", 0.5064, 1.0128, 0.25], ["S", "4f", "1/3", "2/3", 0.6224], ["S", "12k", 0.168, 0.336, 0.1262]], "relaxed_in": "r²SCAN", "starting_structure": "a measured one from the Crystallography Open Database", "slab": {"atoms": 26, "thickness_A": 12.5, "surface_cell": {"a": 6.71, "b": 6.71, "gamma": 120.0}}}, "values": {"mean_surface_energy_J_per_m2": 0.53, "work_function_eV": [3.21, 6.13], "mean_tensile_surface_stress_averaged_over_directions_N_per_m": -0.1, "outer_atoms_move_out_from_slab_middle_A": [{"Mn": -0.31}, {"S": -0.01}], "moment_within_spheres_of_topmost_atoms_μB": [{"Mn": 3.98}, {"Mn": 4.08}], "their_moment_within_spheres_in_the_crystal_μB": [{"Mn": 4.08}, {"Mn": 4.08}]}, "ground_state": {"method": "r²SCAN", "program": "dft", "energy_above_hull_meV_per_atom": 0, "magnetic_order": "ferromagnetic"}, "notes_on_the_results": {"notes": ["Another cut of this face gives 0.48 J/m²."]}, "run_times": {"this_property": ["The learned potential PET-OMat, first guess at the structure, which DFT may not use (26 atoms): 8 s on 4 vCPUs (AMD EPYC).", "The learned potential PET-OMat, screening and relaxations of candidate slabs, 4 runs: from 69 s (at most 96 atoms, 1 face) to 4.5 min (at most 158 atoms, 9 faces) on 16 vCPUs (AMD EPYC), summing to 8.2 min.", "r²SCAN relaxation in a fixed cell, 4 runs (spin-polarised, cell with vacuum): from 34 s (26 atoms, 36 k-points, 4 steps) to 5.4 min (52 atoms, 18 k-points, 8 steps) on 16 vCPUs (AMD EPYC), summing to 10 min.", "r²SCAN single point, 8 runs (spin-polarised): from 42 s (26 atoms, 81 k-points, cell with vacuum) to 4.8 min (52 atoms, 36 k-points, cell with vacuum) on 16 vCPUs (AMD EPYC), summing to 18 min.", "Together these used 9.8 vCPU-hours.", "These runs were for 4 cuts of its faces together."]}}